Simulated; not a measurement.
{"formula": "PbYbF5", "space_group": "C2/c", "property": "Bader charges", "method": {"name": "r²SCAN, with Bader's analysis of the density", "program": "our DFT code", "known_error": "In our tests on over 100 crystals, our DFT code's and VASP's mean charges of an element differed by 0.01 e in the median, and by about 0.3 e at most, in perchlorates, where our DFT code's match a calculation with all the electrons."}, "notes": ["A Bader charge is not an oxidation state: in a salt it's usually smaller, and in an alloy it also counts how the atoms share the space.", "Our own script averages the atoms' charges, and gives any maximum of the density on a bond between two like atoms of a non-metal or metalloid to those atoms.", "The values leave out spin–orbit coupling.", "The remaining notes are on the crystal's structure and ground state.", "r²SCAN binds trivalent Yb too weakly, by about 0.6 eV for each Yb atom beyond its usual error, and divalent YbCl₂ by 0.4, in our tests against measurement. It also puts Yb's filled 4f levels too high, which narrows the gap of a compound of divalent Yb or closes it.", "Beside the open 4f shell of trivalent Ce, Eu or Yb, the gap in r²SCAN usually opens at the 4f levels, and was 4 to 8 times too narrow in our tests on five oxides.", "With spin–orbit coupling a gap in r²SCAN is usually too narrow, so it needn't be nearer the real one than the gap without.", "r²SCAN can choose the wrong magnetic order, or give one to a crystal that really has none."], "caution": "The crystal's structure or ground state is in some doubt; see the notes after the results.", "values": {"mean_charges_e": {"Pb": 1.65, "Yb": 2.35, "F": -0.8}, "mean_basin_volumes_Å3": {"Pb": 19.8, "Yb": 11.4, "F": 12.9}}, "structure": {"cell": {"a": 4.28, "b": 15.708, "c": 5.717, "beta": 93.13}, "sites": [["Pb", "4e", 0, 0.1755, 0.25], ["Yb", "4e", 0, 0.4256, 0.25], ["F", "4e", 0, 0.8811, 0.25], ["F", "8f", 0.0109, 0.3122, 0.0077], ["F", "8f", 0.2286, 0.4631, 0.598]], "relaxed_in": "r²SCAN", "starting_structure": "a guess, made by putting other elements into another crystal's structure, and relaxing or resizing it with learned potentials"}, "ground_state": {"method": "r²SCAN", "program": "our DFT code", "energy_above_hull_meV_per_atom": 0, "magnetic_order": "ferromagnetic", "kind_of_order_is_decided_in_this_method": false}, "notes_on_the_results": {"notes": ["The remaining notes are on the crystal's structure and ground state.", "The magnetic order is undecided, since the lowest states are too close to rank with confidence."]}, "run_times": {"this_property": ["Our DFT code, r²SCAN single point with Bader charges (14 atoms, 216 k-points, spin-polarised): 79 s on 16 vCPUs (Intel Xeon)."]}}